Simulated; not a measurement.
{"formula": "MgCdO2", "space_group": "R3m", "property": "point defect", "of": {"defect": "Cl on O's site", "site": ["O", "3a", 0, 0, 0.3676]}, "method": {"name": "r²SCAN supercell at one k-point, searched from several starting structures in PBEsol, relaxed in VASP, given its energies by single points in our DFT code, corrected for its size, and set against HSE06's band edges", "program": "VASP 6.6.1 for the supercells' structures, with our DFT code for their energies, our DFT code for the band edges and the permittivity, and pydefect 0.10.1 for the correction", "known_error": "Twenty donors' levels were 0.15 eV from measured ones on average, but the seven deeper than 0.1 eV were 0.4 off and the worst 1.4; formation energies were 0.5 eV off for Schottky and Frenkel pairs, nearly all in halides, and a like calculation of neutral oxygen vacancies was 0.8 eV off. All those tests but the oxygen vacancies' had VASP's energies for the supercells, and not our DFT code's. The cells weren't relaxed again in our DFT code, which would usually change the energies only slightly."}, "notes": ["Charges from +1 to −1 were calculated, in a supercell of 64 atoms whose images lie 9.6 Å apart. There, at one mean-value k-point, away from Γ, VASP relaxed eleven defect structures with PBEsol, and then, with r²SCAN, the best at each charge that the defect held. A relaxation stops, often at its first step in the second functional, once it is predicted to gain under 4 meV more in the first or 8 meV in the second, and that gain is counted. One that runs out of steps may have up to 50 meV left. The size correction (after Kumagai and Oba) uses a static permittivity of 7.1 to 8.0 by axis. Of two sites it is on the one that is lowest at a charge of +1, by 0.02 eV in PBEsol. Its other charges were started only there, and on another site its levels may differ.", "Only the nearest neighbours are listed, so longer bonds may be left out.", "The remaining notes are on the crystal's structure and ground state.", "The gap of an oxide of Zn, Cd, In or tetravalent Sn in r²SCAN is often half the real one."], "caution": "Some of these results are doubtful; see the notes after them.", "values": {"host_band_gap_eV": 2.17, "stable_charges": [1, 0], "further_charges_may_be_stable": true, "transition_levels": [{"charges": "+1/0", "above_valence_band_eV": 2.12, "below_conduction_band_eV": 0.06, "kind": "shallow donor"}], "formation_energy_with_fermi_level_at_valence_band_top_eV": {"+1": -1.22, "0": 0.9}, "formation_energy_with_fermi_level_in_mid_gap_eV": -0.13, "growth_for_these_energies": {"favours_the_defect": "most", "chemical_potentials_from_elements_at_0_K_eV": {"Cl": -2.08, "O": -2.51}, "in_equilibrium_with": ["the phases into which the crystal would decompose, in its place", "elemental Cd", "solid CdO from the Materials Project", "solid Cd₃O₂Cl₂ from the Materials Project"]}}, "structure": {"cell": {"a": 3.37, "c": 17.02}, "sites": [["Mg", "3a", 0, 0, 0], ["Cd", "3a", 0, 0, 0.4965], ["O", "3a", 0, 0, 0.3676], ["O", "3a", 0, 0, 0.8858]], "relaxed_in": "r²SCAN", "starting_structure": "a calculated one from the Alexandria database"}, "ground_state": {"method": "r²SCAN", "program": "our DFT code", "energy_above_hull_meV_per_atom": 153, "magnetic_order": "none"}, "notes_on_the_results": {"notes": ["Aligned by the mean electrostatic potential, HSE06's valence-band top lies 0.71 eV below r²SCAN's, and its conduction-band bottom 0.26 eV above r²SCAN's, whose gap is 1.20 eV with the supercell's settings. Unless it is said below, a deep level stays put while those edges move, so its depth changes by that edge's shift.", "The formation energies and levels are from single points in our DFT code with r²SCAN, at the same k-point, on the structures that VASP relaxed: the perfect cell's and the defect's at a charge of +1. The elements' energies are our DFT code's too, as the chemical potentials are. The structures, the spins, the orbitals that decide which states count and the band masses are VASP's. So are r²SCAN's own gap and band edges above.", "The level (+1/0) is shallow: no deeper state of its electron was found by a search that began in PBEsol, and a hydrogen-like model with a calculated band mass of 0.26 free-electron masses binds it by roughly 0.059 eV.", "At a charge of +1, it has 3 Mg at 2.47 Å and 1 Cd at 2.60 Å, where O had 3 Mg at 2.03 Å and 1 Cd at 2.19 Å.", "These energies put the crystal 153 meV per atom above its competing phases of other formulas, so it is taken as level with them, which narrows the chemical potentials' range or fixes them.", "At a charge of −1 the extra electrons spread widely from each of the search's usual starting structures that settled in PBEsol, whose conduction band lies too low. So four distorted starting structures were relaxed again at a k-point where that band lies 1.06 eV higher. None gave a settled structure with those electrons localised in the gap. A DX centre isn't ruled out.", "Cl₂ and O₂ are taken as no richer than at 1000 K and 1 bar, and all else is at 0 K. With the Fermi level less than 1.22 eV above the valence-band top its energy is below zero, so it would form until it had pushed the Fermi level back. No growth is in equilibrium with so unstable a crystal. Its own atoms' chemical potentials are on average 0.15 eV higher than those that are used, and one element's may be many times that, which would shift the formation energies, but not the levels. The supercell's shape and volume were held, and the strain around this Cl reaches its images, so the formation energies may be too high or too low.", "The remaining notes are on the crystal's structure and ground state.", "Another structure of this formula, one from OQMD in space group R-3m, lies 95 meV per atom below the crystal."]}, "run_times": {"this_property": ["Our DFT code, r²SCAN single point (4 atoms, 196 k-points): 5 s on 4 vCPUs (Intel Xeon).", "Our DFT code, HSE06 single point (4 atoms, 256 k-points): 11 s on 16 vCPUs (Intel Xeon).", "Our DFT code, r²SCAN single point with band energies (4 atoms, 432 k-points, bands at 4 k-points): 5 s on 4 vCPUs (Intel Xeon).", "Our DFT code, r²SCAN DFPT Γ-point phonons, permittivity and Born charges with their ground state (4 atoms, 500 k-points, further k-points of its own for the field's response): 18 s on 16 vCPUs (Intel Xeon).", "pydefect, finite-size charge corrections, 10 runs: 2 to 3 s each on 4 vCPUs (AMD EPYC), summing to 28 s.", "Our DFT code, r²SCAN single point, 2 runs (64 atoms, 1 k-point): 18 s and 31 s (charged cell) on 4 vCPUs (Intel Xeon).", "Its runs, timed or not, include those on the perfect crystal, and any on an element, but not those behind its hull of competing phases."]}}